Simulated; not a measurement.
{"formula": "Mg2InIrO6", "space_group": "R3", "property": "effective masses", "method": {"name": "r²SCAN without spin–orbit coupling or phonons, as the bare bands' conductivity masses, averaged over each edge's carriers at 300 K", "program": "The DFT code and BoltzTraP2 26.3.1"}, "notes": ["A carrier's mass is the harmonic mean over directions.", "The distance to the next band is the least at one k-point, among the states within 0.1 eV of the edge.", "The masses are averaged over magnetic domains.", "Spin–orbit coupling on its heavy atoms can change the masses markedly.", "The moments are held in their order, which a real crystal may have lost at 300 K. Another order, even of nearly the same energy, can halve or double a heavy mass.", "The remaining notes are on the crystal's structure and ground state.", "The magnetic orders were compared without spin–orbit coupling, which is strong on Ir, and can change which is lowest.", "r²SCAN can choose the wrong magnetic order, or give one to a crystal that really has none."], "caution": "Some of these results are doubtful; see the notes after them.", "structure": {"cell": {"a": 5.22, "c": 14.03}, "sites": [["Mg", "3a", 0, 0, 0], ["Mg", "3a", 0, 0, 0.4927], ["In", "3a", 0, 0, 0.209], ["Ir", "3a", 0, 0, 0.6963], ["O", "9b", 0.0121, 0.7154, 0.6049], ["O", "9b", 0.0256, 0.3394, 0.7658]], "relaxed_in": "r²SCAN", "starting_structure": "a calculated one from the Alexandria database"}, "values": {"electron_mass_mₑ": 4.2, "electron_masses_by_direction_mₑ": {"in the ab plane": 5.5, "along c": 2.8}, "electron_density_of_states_mass_mₑ": 4.6, "effective_density_of_conduction_states_at_300_K_per_cm3": 2.5e+20, "distance_to_the_next_conduction_band_of_its_spin_eV": 0.18, "hole_mass_mₑ": 7.6, "hole_masses_by_direction_mₑ": {"in the ab plane": 9.3, "along c": 5.5}, "hole_density_of_states_mass_mₑ": 9.8, "effective_density_of_valence_states_at_300_K_per_cm3": 7.7e+20, "distance_to_the_next_valence_band_of_its_spin_eV": 0.26}, "ground_state": {"method": "r²SCAN", "program": "dft", "energy_above_hull_meV_per_atom": 74, "magnetic_order": "antiferromagnetic"}, "notes_on_the_results": {"notes": ["The gap of these bands, 0.30 eV, is well under HSE06's, 1.52, but HSE06 can overstate the gaps of such compounds, so either may be the nearer.", "The real crystal may be a metal, without these band edges.", "The magnetic cell is twice as large as the crystal's primitive cell. That folds the bands, so the next band can be the same one, brought from another wavevector.", "The remaining notes are on the crystal's structure and ground state.", "In its magnetic order, a distortion strains the crystal by up to 0.8% and shifts atoms by up to 0.05 Å, which is averaged out in the structure that is given.", "Without a U, the gap in r²SCAN of a compound with moments on an open d shell can be several times too narrow.", "By the formula's charges, its Ir has four 5d electrons, and in an octahedron spin–orbit coupling usually leaves such an ion with no moment (J = 0). So the real crystal may well have no moments on Ir, and no order of them. In our tests K₂OsBr₆ and Ba₂YIrO₆ kept their moments even with the coupling, though both are really non-magnetic (Warzanowski et al., doi:10.1103/PhysRevB.108.125120, 2023; and Hammerath et al., arXiv:1707.06027, 2017)."], "on_the_method": {"known_error": "We have no test on magnets or on bands as narrow as its electrons' and holes', whose masses depend strongly on the functional, and whose real carriers often hop as small polarons."}}, "run_times": {"this_property": ["r²SCAN single point with band energies, 5 runs (20 atoms, 256 k-points, spin-polarised): from 34 s (bands at 1 k-point) to 96 s (bands at 320 k-points) on 16 vCPUs (AMD EPYC), summing to 5.7 min.", "BoltzTraP2, band interpolation and Boltzmann transport (20 atoms, 8 bands, 384 irreducible k-points): 5 s on 4 vCPUs (Intel Xeon).", "Together these used 92 vCPU-minutes."]}}